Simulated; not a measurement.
{"series": "β-Hydride elimination from iBu in M(iBu)2, in the gas", "what_changes": "the central atom, M", "about": "These values are gathered from the members' own records, and the series may have further members that aren't given here. A pair of members is compared in the methods that have both. The methods disagree on it if two put it in opposite orders, each by more than any stated margin, and it's otherwise too close to tell if one is within that margin. Signs are counted likewise. A percentage is null where the mean size is within the margin. Agreement between methods doesn't show that they're right.", "quantities": [{"quantity": "the reaction's enthalpy at 298 K, in kJ/mol", "methods_and_checks": ["Single points, in Gaussian bases, on PBE0-D3(BJ) structures, with shared vibrational and spin–orbit terms. CCSD(T) is in a triple-zeta basis, with MP2's correction to quadruple zeta. A member may never have been made. The check that follows covers only the members that are marked as within it. On 16 measured enthalpies of reductive elimination (of H2, CH4, SiH4 or a halogen, mostly from groups 13 and 14), ωB97M-V is off by a mean of 11 kJ/mol (3.7%), and passes the marks that were set beforehand."], "members": [{"member": "Mg(iBu)2", "ωB97M-V": 85.5, "PBE0-D3(BJ)": 95.7, "r²SCAN-D4": 86.6, "ωB97M(2)": 88.0, "CCSD(T)": 87.4}, {"member": "Zn(iBu)2", "ωB97M-V": 89.0, "PBE0-D3(BJ)": 98.8, "r²SCAN-D4": 91.3, "ωB97M(2)": 94.6, "CCSD(T)": 99.2}, {"member": "Se(iBu)2", "ωB97M-V": 74.5, "PBE0-D3(BJ)": 83.8, "r²SCAN-D4": 74.0, "ωB97M(2)": 78.6, "CCSD(T)": 76.2}, {"member": "Te(iBu)2", "ωB97M-V": 78.3, "PBE0-D3(BJ)": 87.6, "r²SCAN-D4": 77.6, "ωB97M(2)": 82.7, "CCSD(T)": 81.4}], "agreement": {"margin": 4.0, "all methods": {"on_each_member's_sign": {"agree": 4, "disagree": 0}, "on_each_pair's_order": {"agree": 4, "disagree": 0, "too_close_to_tell": 2}}, "PBE0-D3(BJ) against ωB97M-V": {"on_each_member's_sign": {"agree": 4, "disagree": 0}, "on_each_pair's_order": {"agree": 4, "disagree": 0, "too_close_to_tell": 2}, "mean_difference": 9.65, "mean_absolute_difference_as_percent_of_the_mean_size": 11.8, "mean_absolute_difference_in_changes_between_members_as_percent_of_their_mean_size": 6.3}, "r²SCAN-D4 against ωB97M-V": {"on_each_member's_sign": {"agree": 4, "disagree": 0}, "on_each_pair's_order": {"agree": 4, "disagree": 0, "too_close_to_tell": 2}, "mean_difference": 0.55, "mean_absolute_difference_as_percent_of_the_mean_size": 1.4, "mean_absolute_difference_in_changes_between_members_as_percent_of_their_mean_size": 20.9}, "ωB97M(2) against ωB97M-V": {"on_each_member's_sign": {"agree": 4, "disagree": 0}, "on_each_pair's_order": {"agree": 4, "disagree": 0, "too_close_to_tell": 2}, "mean_difference": 4.15, "mean_absolute_difference_as_percent_of_the_mean_size": 5.1, "mean_absolute_difference_in_changes_between_members_as_percent_of_their_mean_size": 18.9}, "CCSD(T) against ωB97M-V": {"on_each_member's_sign": {"agree": 4, "disagree": 0}, "on_each_pair's_order": {"agree": 4, "disagree": 0, "too_close_to_tell": 2}, "mean_difference": 4.23, "mean_absolute_difference_as_percent_of_the_mean_size": 5.2, "mean_absolute_difference_in_changes_between_members_as_percent_of_their_mean_size": 52.7}}}]}